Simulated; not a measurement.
{"film": "amorphous In–Ga oxide (In:Ga = 1:1)", "defect": "one H in an oxygen vacancy", "method": "Plane-wave PAW DFT in VASP 6.6.1, with the potentials In_d, Ga_d_GW, Zn, O and H, at 450 eV, in a periodic amorphous cell of about 72 metal atoms, made self-consistent at the one k-point (¼, ¼, ¼). Each run begins with a rough one in PBEsol, which in a charged cell gives a BRMIX warning, as it starts from neutral atoms. Every run is a single point at a structure that r²SCAN relaxed in our DFT code, in a cell that a learned potential had quenched. A defect's structure is a minimum from a search about one site. It needn't be the lowest there, nor its charge the stable one. The cell has one defect for about 100 O, and a uniform background cancels any charge. Its O are matched to the perfect film's by the least movement, which also names any vacant site, and a distance from the defect is from the nearest of that site and its H. r²SCAN and LAK are meta-GGAs, and HSE06 is a screened hybrid. A shift is a core electron's binding energy, as XPS sees it, less its element's mean in the perfect cell. An initial-state shift has no hole, and is that of the depth of r²SCAN's 1s level, for the metals too. A shift with the hole comes from the cost in total energy of taking an electron from one atom's O 1s, In 3d, Ga 2p or Zn 2p shell and out of the cell, while the valence electrons relax, without spin, and the atoms and the other core electrons are held. That cost less the 1s level's depth is set against its mean over eight O, or two atoms of that metal, drawn at random from the perfect cell, and the difference is added to the initial-state shift. A defect's cell is aligned with the perfect one on the levels of the half of the atoms that lie furthest from the defect. The atoms described are any hydroxyl's O, the nearest metal to any H on metal and, where electrons are trapped, the nearby metal or pair of metals whose spheres gain most s electrons in r²SCAN. Beside an H, those must also match the metals that hold the electrons in our DFT code. If that leaves no O or no metal, the most changed one is added, which is that within 4 Å whose 1s level the defect moves most, up or down. In, Ga and Zn count as bonded to O within 2.65, 2.35 and 2.5 Å, and to H within 2.45, 2.2 and 2.25, and H to O within 1.3.", "film's_making": "The film is modelled by 8 cubic, periodic and stoichiometric cells of 180 atoms, with no surface and no hydrogen of their own. A learned potential cooled each from a melt, at 10 K/ps from 1,900 to 700 K, at no pressure. r²SCAN relaxed the cells to zero pressure, though a cube keeps a shear stress of about 1 GPa, and aged them: it put a vacancy (neutral, and +2) or a proton at each O, or a hydride beside each metal atom, relaxed, undid that and relaxed again, and kept any form that was over 0.04 eV lower with no O–O or metal–metal bond. A wider search can still find lower ones. A sputtered or ALD film isn't made so, and its structure may differ.", "known_errors": "An initial-state shift can have the wrong sign beside a defect: in our first 450 or so defects, r²SCAN's hole added 0.4 to 1.0 eV at a hydroxyl, and took 0.3 to 1.0 eV from a metal with trapped electrons, 0.2 ± 0.1 from a hydride's metal and 0.1 ± 0.2 from an O beside a vacancy. Beside a charged defect that was alone, with no free carriers, the shifts would be roughly 0.2 eV higher for each positive charge and lower for each negative one, which can be 100% of them, and that isn't added. The few drawn atoms leave the zero of the shifts with a hole unsure by about 0.04 eV, or 8% of a shift of 0.5 eV. In five defects' cells, a cutoff of 600 eV or four k-points moved r²SCAN's shifts by at most 0.01 eV, or 2% of their mean size. Between gases, such shifts were within about 5% of those of PySCF with all electrons, though each metal had only two or three gases. No larger cell was tried, and no second code has repeated a film.", "lab_check": "Against hydroxyls' measured O 1s shifts in eight crystalline hydroxides and oxyhydroxides, r²SCAN's were 14% (0.16 eV) off on average, mostly too small, which passes our bar of 25%. LAK's and HSE06's were 12% off. In amorphous InGaZnO₄, ZnGa₂O₄ and ZnAl₂O₄, seven separations of O 1s from a metal's line, less the same in that metal's own oxide, were 92% (0.23 eV) off in r²SCAN, which misses that bar, though the sources themselves scatter by 0.1 to 0.3 eV. The shifts of metal–metal bonds in GaSe and InSe had the right sign and were 33% too small, but are too few for a test. No shift at a vacancy or a hydride was checked.", "series": "XPS shifts: single H atoms in oxygen vacancies in amorphous In–Ga oxide (In:Ga = 1:1)", "cell": {"name": "cell 7, site 87", "atoms_with_no_defect": "In36 Ga36 O108", "side_Å": 13.26, "film's_density_g/cm³": 6.02}, "charge": "+1", "hydrogen_is": "H on metal", "metals_about_the_vacant_site_in_the_perfect_film": "InGa2", "atoms_within_4_Å_of_the_defect_or_described_below,_by_their_numbers_in_this_cell,_xyz_in_Å": "the vacant site: -0.09 0.38 0.10; H 179: 0.00 0.00 0.00; Ga 49: 1.30 0.32 0.96; In 10: -0.69 -0.95 -1.48; O 97: 1.18 2.07 1.47; O 155: -1.35 2.56 -0.53; O 138: 1.05 -0.59 2.55; Ga 48: -0.26 3.09 0.90; O 91: 2.87 0.13 -0.07; O 135: 1.04 -2.69 0.81; O 111: 1.05 -1.65 -2.35; O 95: 1.41 2.71 -1.30; O 76: -1.56 -1.49 2.30; O 107: -2.57 -0.20 -1.84; O 157: -0.28 0.55 -3.14; O 146: -1.29 -2.86 -0.80; Ga 66: 0.20 -2.30 2.49; In 26: -0.33 2.61 -2.45; Ga 43: -3.65 0.40 -0.54; O 121: -3.52 0.51 1.32; In 3: 3.15 -1.51 -1.58; O 98: -1.51 3.25 2.22; Ga 67: -2.84 -0.29 2.82; Ga 50: 0.13 -3.95 -0.17", "about_this_form": ["The film doesn't go back once this defect is undone, so its changes include a lasting rearrangement."], "atoms": [{"line": "O 1s of atom 98", "is": "the most changed O within 4 Å", "neighbours_(and_how_many_O_each_metal_has)": "Ga at 1.82 Å (4 O), Ga at 1.89 Å (4 O), In at 2.18 Å (6 O)", "from_the_defect_Å": 3.84, "in_the_perfect_film": "Ga at 1.89 Å (4 O), Ga at 1.89 Å (4 O), Ga at 1.98 Å (5 O)", "moved_from_there_Å": 1.3, "initial-state_shift_in_r²SCAN_eV": -0.34, "of_which_the_change_from_the_perfect_film_eV": -0.54, "shift_with_the_hole_eV": {"r²SCAN": -0.15, "LAK": -0.16, "HSE06": -0.16}}, {"line": "Ga 2p of atom 49", "is": "the nearest metal to an H on metal", "neighbours": "O at 1.83, 1.85 and 1.89 Å; H at 1.65 Å; nearest metal Ga at 3.19 Å", "from_the_defect_Å": 1.64, "in_the_perfect_film": "O at 1.82, 1.83, 1.86 and 1.88 Å; nearest metal Ga at 2.78 Å", "moved_from_there_Å": 0.21, "initial-state_shift_in_r²SCAN_eV": 0.71, "of_which_the_change_from_the_perfect_film_eV": 0.77, "shift_with_the_hole_eV": {"r²SCAN": 0.54, "LAK": 0.53, "HSE06": 0.57}}], "other_atoms_within_4_Å": {"columns": "the atom (and its neighbours), its distance from the defect in Å, its initial-state shift in r²SCAN, and the change in that from the perfect film, in eV", "rows": ["In 10 (4 O and 1 H, was 5 O) 1.89 0.86 0.68", "O 97 (InGa2) 2.52 0.13 0.50", "O 155 (In2Ga) 2.59 0.19 0.18", "O 138 (InGa2) 2.82 0.30 0.16", "Ga 48 (4 O, was 5 O) 2.83 -0.27 -0.25", "O 91 (In3Ga) 2.87 0.89 0.08", "O 135 (InGa2) 3.00 -0.03 0.05", "O 111 (In3Ga) 3.06 0.48 0.22", "O 95 (In2Ga) 3.10 -0.34 -0.02", "O 76 (Ga3) 3.16 0.21 0.20", "O 107 (In2Ga) 3.17 0.46 0.22", "O 157 (In3Ga) 3.20 0.50 0.13", "O 146 (In2Ga) 3.24 0.72 0.19", "Ga 66 (5 O) 3.39 0.11 0.23", "In 26 (5 O) 3.39 -0.04 0.02", "Ga 43 (4 O) 3.62 0.21 0.22", "O 121 (InGa2) 3.64 0.36 0.20", "In 3 (6 O) 3.83 0.33 0.11", "Ga 67 (4 O) 3.93 0.20 0.20", "Ga 50 (4 O) 3.96 0.28 -0.04"]}, "initial-state_shifts_in_r²SCAN_of_the_cell's_107_O": {"mean_change_from_the_perfect_film_of_the_13_within_4_Å_eV": 0.12, "greatest_eV": {"here": 1.13, "at_the_same_sites_in_the_perfect_film": 1.08}, "number_over_+0.8_eV": {"here": 5, "at_the_same_sites_in_the_perfect_film": 2}}, "rough_addition_to_the_shifts_beside_the_defect_if_it_were_alone,_with_no_background_or_free_carriers,_as_a_point_charge_in_the_film's_calculated_static_permittivity_eV": 0.2, "mean_seconds_for_one_hole_on_16_vCPUs,_with_the_last_two_starting_from_r²SCAN's_orbitals": {"the start in PBEsol": 239, "r²SCAN": 398, "LAK": 540, "HSE06": 2624}, "run_times": ["r²SCAN ground state, with core levels and field gradients, in VASP, 2 runs (180 atoms): 663 to 956 s each on 16 vCPUs (AMD EPYC).", "single points with a core hole in r²SCAN, then LAK, then HSE06, in VASP, 2 runs (180 atoms): 3,444 to 4,161 s each on 16 vCPUs (AMD EPYC, Intel Xeon).", "LAK ground state, with core levels and field gradients, in VASP (180 atoms): 741 s on 16 vCPUs (AMD EPYC).", "HSE06 ground state, with core levels and field gradients, in VASP (180 atoms): 2,377 s on 16 vCPUs (Intel Xeon)."]}